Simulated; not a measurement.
{"formula": "Y2IrSi2", "space_group": "C2/m", "property": "magnetic ground state among collinear orders", "method": {"name": "r²SCAN", "program": "dft", "known_error": "On metals with no moment on V to Ni or in an f shell in our tests, it told rightly whether a magnet has a net moment or is an antiferromagnet in 4 of 7, gave moments to 7 of 18 that have no magnetic order, and made weak magnets' moments several times too large. Its competing phases and elements may have used one too. Put on one zero, their energies agreed within 0.13 meV per atom in nine of ten, but about one magnetic run in fifty ended in another state."}, "notes": ["The moments are spins alone, and a site's is that within a sphere whose radius is about 0.4 of its atom's shortest bond.", "A label such as Y1 counts that element's sites, in the structure's order.", "The values with spin–orbit coupling rest on a further run, with no atom moved and the spins started along c. All the others leave it out.", "The polarisation is averaged over about 0.1 eV.", "r²SCAN can give a metal moments that are too large, or that the real one lacks, and can choose the wrong order."], "caution": "Some of these results are doubtful; see the notes after them.", "structure": {"cell": {"a": 10.656, "b": 4.197, "c": 10.041, "beta": 119.28}, "sites": [["Y", "4i", 0.0067, 0, 0.1793], ["Y", "4i", 0.1854, 0, 0.6041], ["Ir", "4i", 0.2725, 0, 0.1223], ["Si", "4i", 0.3556, 0, 0.9346], ["Si", "4i", 0.4951, 0, 0.6251]], "relaxed_in": "r²SCAN", "starting_structure": "a calculated one, made by putting other elements into a structure from the Materials Project or the Crystallography Open Database and relaxing it with the learned potential PET-OMat"}, "values": {"magnetic_order": "ferromagnetic", "kind_of_order_is_decided_in_this_method": true, "net_moment_μB_per_formula_unit": 0.6, "magnetisation_T": 0.071, "site_moments_μB": {"Y1": 0.04, "Y2": 0.17}, "spin_polarisation_at_fermi_level_percent": 22, "with_spin_orbit": {"sizes_of_spin_moments_μB": {"Y": {"from": 0.04, "to": 0.17}}, "net_spin_moment_μB_per_formula_unit": 0.6}, "without_it_on_the_same_k_points": {"sizes_of_spin_moments_μB": {"Y": {"from": 0.04, "to": 0.17}}, "net_spin_moment_μB_per_formula_unit": 0.59}, "list_of_orders": [{"order": "parallel spins", "energy_meV_per_magnetic_atom": 0}, {"order": "spins opposed in all of the Y2–Y2 pairs at 7.48 Å", "energy_meV_per_magnetic_atom": 12.1}, {"order": "no moments", "energy_meV_per_magnetic_atom": 55}]}, "ground_state": {"method": "r²SCAN", "program": "dft", "energy_above_hull_meV_per_atom": 0}, "notes_on_the_results": {"notes": ["By their coarse meshes of k-points, the list's energies can be several meV off.", "This is the lowest state found from 14 collinear starts. The list's distances and energies, per magnetic atom, are from rougher runs with fewer k-points, on the structure relaxed from parallel spins. With the full k-points, and relaxed only where that promised a gain, the best other state lies 13.3 meV per magnetic atom higher. Most of the moment lies outside the spheres of the atoms that count as magnetic, so these energies aren't couplings between those atoms' spins. The atoms that count as magnetic here are half of the Y."]}}